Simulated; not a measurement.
{"formula": "NiP2O6", "space_group": "C2/c", "property": "refractive index and optical absorption", "method": {"name": "r²SCAN+U by independent particles, moved to HSE06's gap, without excitons, local fields, phonons or spin–orbit coupling", "program": "dft", "known_error": "We have no test on magnets, and in our tests on 54 other crystals with direct gaps over 1.2 eV, it missed the refractive index measured below the gap by 3% on average."}, "notes": ["In a magnet one shift for all transitions is crude, and those within an ion's own shell, which colour many such crystals, are missing.", "The onsets share the error of HSE06's gap. In our tests on 44 magnetic insulators of 3d metals, HSE06 missed the measured gap, mostly an edge of absorption, by 0.7 eV on average, and was usually too wide.", "The remaining notes are on the crystal's structure and ground state.", "In our tests on oxides of divalent Mn or Ni, the gap in r²SCAN with a U was mostly too narrow, by up to 1.8 eV.", "r²SCAN+U can choose the wrong magnetic order, or give one to a crystal that really has none."], "structure": {"cell": {"a": 11.643, "b": 8.23, "c": 9.891, "beta": 118.56}, "sites": [["Ni", "4c", 0.25, 0.25, 0], ["Ni", "4e", 0, 0.5569, 0.25], ["P", "8f", 0.0104, 0.2392, 0.4773], ["P", "8f", 0.1974, 0.0081, 0.6977], ["O", "8f", 0.0334, 0.3826, 0.4057], ["O", "8f", 0.0485, 0.2576, 0.9164], ["O", "8f", 0.0753, 0.1089, 0.1522], ["O", "8f", 0.146, 0.1451, 0.5674], ["O", "8f", 0.2002, 0.4158, 0.823], ["O", "8f", 0.2346, 0.0755, 0.8505]], "relaxed_in": "r²SCAN+U (U = 2.4 eV on Ni)", "starting_structure": "a calculated one from the Materials Project"}, "values": {"refractive_index_at_long_wavelengths": 1.65, "electronic_permittivity": 2.71, "refractive_index_at_589_nm": 1.66, "refractive_index_at_589_nm_by_polarisation": {"nearly perpendicular to the bc plane": 1.65, "along b": 1.66, "at 10° from c": 1.67}, "birefringence_at_long_wavelengths": 0.024, "birefringence_at_589_nm": 0.025, "abbe_number": 73, "onset_of_direct_absorption_at_1_per_μm_eV": 6.09, "onset_above_band_gap_eV": 0.14, "onset_of_direct_absorption_at_10_per_μm_eV": 6.84, "direct_absorption_at_589_nm_per_μm": 0, "efficiency_of_an_ideal_solar_cell_0.5_μm_thick_by_direct_absorption_percent": 0.0}, "ground_state": {"method": "r²SCAN+U", "program": "dft", "energy_above_hull_meV_per_atom": 0, "magnetic_order": "antiferromagnetic"}, "notes_on_the_results": {"notes": ["Every transition is moved up by 1.21 eV, which makes the least direct gap 5.95 eV, as in HSE06. That is also its band gap.", "The transition across r²SCAN+U's least direct gap is forbidden or nearly so: its Kane energy 2|p|²/m is under 0.01 eV. The first transition at that point whose mean Kane energy is 1 eV or more lies 2.64 eV higher.", "Some polarisation reaches 1 per μm at 6.07 eV, and at 6.26 eV all of them do, a spread of 0.19 eV. The first polarisation lies at 4° from c and the last perpendicular to the bc plane, 84° apart.", "Up to 13 eV, the mean ε₂, smoothed, has peaks of 0.52 at 7.0 eV and 3.6 at 11.1 eV."]}, "run_times": {"this_property": ["HSE06 single point with band energies (72 atoms, 8 k-points, bands at 2 k-points, spin-polarised): 1.7 min on 32 vCPUs (AMD EPYC).", "r²SCAN+U single point with independent-particle optics, 2 runs (72 atoms, 60 k-points, spin-polarised): 5.6 min (1 k-point for the optics, 164 empty bands) and 55 min (230 empty bands) on 16 vCPUs (AMD EPYC).", "Together these used 17 vCPU-hours."]}}